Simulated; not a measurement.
{"formula": "V", "space_group": "Im-3m", "property": "relaxed structure and ground state", "method": {"name": "vdW-DF-cx", "program": "VASP 6.6.1", "in_general": "The crystal is relaxed with density functional theory in VASP, a plane-wave PAW code, using vdW-DF-cx, a nonlocal van der Waals functional, with spin. DFT starts from a learned potential's guess (PET-MAD or PET-OMat) where that lies near the starting structure, and from the starting structure too where the guess goes far. A few collinear magnetic orders are tried wherever a moment survives, and the relaxation keeps the starting symmetry unless such an order lowers it. All this is at 0 K, for perfectly ordered crystals, without zero-point energy, spin–orbit coupling or a Hubbard U. VASP gives the energies, forces and stresses, and our own optimiser moves the atoms and the cell, with the stress corrected for the finite cutoff."}, "structure": {"cell": {"a": 2.962}, "sites": [["V", "2a", 0, 0, 0]], "relaxed_in": "vdW-DF-cx", "starting_structure": "a measured one from the Crystallography Open Database", "before_relaxation": {"space_group": "Im-3m", "cell": {"a": 3.026}, "sites": [["V", "2a", 0, 0, 0]]}}, "values": {"volume_Å3_per_atom": 12.99, "density_g_per_cm3": 6.51, "formation_energy_eV_per_atom": 0.0, "band_gap_eV": 0.0, "magnetic_order": "none"}, "measured": ["Measured at 300 K: a = 3.026 Å (Evans et al., Inorganic Chemistry, 2009; COD 4302557). The relaxed volume is 6.2% smaller."], "notes_on_the_results": {"notes": ["Relaxed V: space group Im-3m, 1 atom in the primitive cell, 12.99 Å³ per atom, 6.51 g/cm³", "Neighbours: V has 14 V (8 at 2.57 and 6 at 2.96 Å).", "Formation energy: 0.000 eV per atom, from bcc V (space group Im-3m).", "Magnetism: no moments. No lower state came from starting with parallel or opposed spins.", "Band gap (vdW-DF-cx): none, so it is a metal. The density of states at the Fermi level, averaged over about 0.1 eV, is 1.75 per eV per atom."]}, "run_times": {"this_calculation": ["VASP, vdW-DF-cx single point, 7 runs (light settings): from 7 s (1 atom, 2,916 k-points) to 25 s (2 atoms, 2,048 k-points, spin-polarised) on 16 vCPUs, summing to 94 s.", "The learned potential PET-OMat, finite-difference Hessian to precondition DFT's relaxation, 2 runs (1 atom): 10 to 12 s each on 4 vCPUs (AMD EPYC).", "VASP, vdW-DF-cx relaxation, 2 runs (1 atom, 3 steps): 30 s (16×16×16 k-mesh) and 30 s (21×21×21 k-mesh) on 16 vCPUs (AMD EPYC).", "VASP, vdW-DF-cx single point with band energies (1 atom, 15×15×15 k-mesh, bands at 256 k-points): 17 s on 16 vCPUs (AMD EPYC).", "Together these used 47 vCPU-minutes."]}}